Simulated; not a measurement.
{"what": "One Xe atom of 4 eV hits bare Pt(111), at 45° from the normal, as an ion from a plasma would", "aimed_at": "point 10 of an evenly scattered sequence, travelling at 179° from the x axis", "series": "Other records change one of the energy, the projectile, the angle, the aim and the surface.", "method": "Born–Oppenheimer dynamics on r²SCAN forces from plane-wave PAW DFT in VASP, at a cutoff of 400 eV, with the PAW files Pt and Xe_GW, the Γ point, Gaussian smearing of 0.2 eV and no dipole correction. Our script moved the atoms by velocity Verlet, with a varying time step. The slab was relaxed in r²SCAN, to forces of 0.02 eV/Å, and starts at rest, with no thermal or zero-point motion. The Xe arrives as a neutral atom with 4 eV far from the surface, and stands for an ion that has been neutralised on its way in. The atoms at the slab's back are on weak springs, with friction and a mass of at least 16 daltons, so that they take up the shock as a deep solid would. Atoms over 5.5 Å to the side of the first contact have a weaker friction, which takes up what would have spread sideways, unless the projectile has touched them or they're off their sites. Spin-polarised states are tried as atoms come loose, but only for H and for those with two or more unpaired electrons when free, and not always for fast ones, which can be taken out from 1 Å beyond a bond's length. If a trial's state is lower, and the atom or group that gains the moment is loose, that gets the difference back as motion, having been pulled back by too high a state. Otherwise the difference is lost. Whatever comes clear of the slab is taken out of the cell, and its energy is corrected for the rest of its way by calculating it and the slab apart. The run ends 60 fs after the last atom had 1 eV or was on its way out, or at a limit of time or steps. It goes on for up to 510 fs after the hardest collision while a halogen, or a projectile heavier than He, is driven in and most of the energy is potential, since it may then rebound. If a bond has changed, an atom other than H is over 2 Å from its place, or the slab has gained or lost an atom, it's then relaxed with its back held, which is a sudden quench.", "surface": "The slab was cut from the bulk crystal, with 5 atomic layers. The lowest 2 are held at the bulk's places. For this impact it was repeated sideways, to 2.33 times the area. The cell is Pt₁₄₀, over 187 Å², and 9.0 Å thick. Here only 28 atoms count as its back, and the rest are free.", "known_errors": "This is one trajectory, and no yield or mean. The first collision changes smoothly with the aim and the energy, but what leaves and what damage stays can change wholly with a shift of a few tenths of an Å, as a real surface's vibrations would bring. The surface is undamaged, where one under a plasma is soon disordered. The electrons stay in their ground state, so an ion's neutralisation energy and any heating of the electrons are left out. The usual cells' sizes and frictions were tested with the learned potential NEP89 and a ZBL repulsion, on 780 impacts of Ar at 25 to 75 eV on 13 surfaces, against cells of about 800 to 1,500 atoms, which for the amorphous ones were wider but no deeper. The projectile's fate was the same in 97%, and the energy that it kept differed by a mean 0.4% of the impact's. Where either cell lost an atom off its top, both lost as many in about 70%. The counts of broken bonds differed by 28% of their mean. In r²SCAN this method passed our check against measured scattering and trapping of noble gases on Pt and W, which doesn't test damage or sputtering. For Xe of 4 to 14 eV on Pt(111), the 89 of 96 trajectories that left at the measured angles lost a mean 47% of their energy, against 53% measured at 800 K (Rettner, Barker and Bethune, Phys. Rev. Lett. 67, 2183 (1991), read off a later replot). Their mean error was 11% of the loss, and 34% of its larger changes, of which 94% had the right sign. That met the mark that we had set beforehand. Of He atoms of 8, 15 and 25 eV on W(100), in a narrower cell of 64 atoms with the c(2×2) reconstruction, 0 of 32, 4 of 32, 9 of 32 weren't reflected, which a thin slab and a short run overstate, against 1%, 6%, 20% measured (van Gorkum and Kornelsen, Radiat. Eff. 52, 25 (1980)). That met the mark that we had set beforehand.", "depths": "Depths count down from the host's top, which is the highest atom of its own elements in the slab at rest, outside any loose molecule, and are negative above that. Bonds are judged by distance.", "first_atoms_near_the_line_of_flight_in_r²SCAN": [{"atom": "Pt", "depth_Å": 0.0, "off_the_line_by_Å": 1.3, "bonded_to": "9 Pt", "its_shortest_bond_Å": 2.77, "Bader_charge_e": -0.05}, {"atom": "Pt", "depth_Å": 0.0, "off_the_line_by_Å": 0.93, "bonded_to": "9 Pt", "its_shortest_bond_Å": 2.77, "Bader_charge_e": -0.05}, {"atom": "Pt", "depth_Å": 2.33, "off_the_line_by_Å": 0.91, "bonded_to": "12 Pt", "its_shortest_bond_Å": 2.77, "Bader_charge_e": 0.04}, {"atom": "Pt", "depth_Å": 2.33, "off_the_line_by_Å": 1.94, "bonded_to": "12 Pt", "its_shortest_bond_Å": 2.77, "Bader_charge_e": 0.04}], "outcome_in_r²SCAN": "The Xe is reflected, and keeps 2.15 eV (53.7% of its energy). Nothing else leaves within 484 fs. No bond is left broken or new.", "the_trajectory_in_r²SCAN": {"fs": 484, "steps": 86, "the_projectile's_greatest_depth_Å": -1.96, "its_closest_approaches_Å": {"Pt": 2.34}, "what_came_clear": [{"what": "Xe", "through": "the top", "clear_after_fs": 424, "kinetic_energy_far_away_eV": 2.15, "degrees_from_the_normal": 53, "turned_by_degrees": 83, "cost_of_the_rest_of_its_way_when_taken_out_eV": 0.04}], "greatest_kinetic_energy_of_one_of_the_slab's_atoms_eV": {"Pt": {"in_the_trajectory": 0.61, "from_a_head-on_collision_of_two_free_atoms": 3.85}}, "where_the_energy_is_at_the_end_eV": {"the_motion_of_all_that_left": 2.15, "the_motion_of_all_that_stayed": 0.5, "potential_energy": 0.87, "taken_up_by_friction": 0.47, "lost_by_the_total's_error": 0.02}, "some_steps": {"columns": ["fs", "the projectile's depth, Å", "its kinetic energy, eV", "its nearest atom, Å", "the slab's kinetic energy, eV", "the potential energy, eV"], "rows": [[1.3, -4.39, 4.05, "Pt 4.46", 0.0, -0.06], [27.2, -3.94, 4.09, "Pt 3.97", 0.0, -0.09], [53.7, -3.47, 4.12, "Pt 3.50", 0.0, -0.13], [80.1, -3.0, 4.06, "Pt 3.10", 0.0, -0.07], [107.1, -2.55, 3.68, "Pt 2.82", 0.01, 0.3], [136.2, -2.14, 2.78, "Pt 2.51", 0.1, 1.1], [160.2, -1.96, 1.77, "Pt 2.34", 0.5, 1.72], [172.2, -1.96, 1.65, "Pt 2.39", 0.78, 1.55], [250.2, -2.59, 2.19, "Pt 3.15", 0.65, 1.12], [286.2, -3.01, 2.28, "Pt 3.34", 0.47, 1.17], [322.2, -3.43, 2.28, "Pt 3.63", 0.66, 0.95], [394.2, -4.25, 2.21, "Pt 4.42", 1.08, 0.46], [436.2, null, null, null, 0.76, 0.73], [478.2, null, null, null, 0.49, 0.89]]}}, "the_hardest_collision": {"about": "The step with the greatest force on the projectile, before anything had left. Its potential energy counts from the slab at rest and the projectile far away, and is a single point in each method on r²SCAN's structures. ", "fs": 160.2, "depth_Å": -1.96, "nearest_atom": "Pt", "distance_Å": 2.34, "r²SCAN_force_eV_per_Å": 5.8, "the_projectile's_kinetic_energy_eV": 1.77, "potential_energy_eV": {"r²SCAN": 1.72, "r²SCAN+rVV10": 1.4, "PBEsol": 1.22, "RPBE": 2.51}, "the_methods'_spread": "1.29 eV, which is 32% of the impact's energy"}, "starting_structure": {"about": "36 atoms at and beneath the first contact, relaxed in r²SCAN. All places are in Cartesian Å, with x and y from the aim, and z from the host's top. The line of flight crosses x = y = 0 at z = 2.00.", "cell": [[14.422, 2.776, 0.0], [-9.615, 11.102, 0.0], [0.0, 0.0, 23.0]], "atoms": ["Pt -0.69 0.93 0.00", "Pt -0.70 -1.84 0.00", "Pt 4.11 0.93 0.00", "Pt 1.71 -3.23 0.00", "Pt -3.10 -0.45 0.00", "Pt 4.11 3.71 0.00", "Pt -3.10 2.32 0.00", "Pt 1.71 5.10 0.00", "Pt 6.51 -0.46 0.00", "Pt 4.11 -4.62 0.00", "Pt 1.71 -0.45 0.00", "Pt 1.71 2.32 0.00", "Pt 4.11 -1.84 0.00", "Pt -0.70 3.71 0.00", "Pt -0.70 -4.62 0.00", "Pt -3.10 -3.23 0.00", "Pt 0.91 0.94 -2.33", "Pt 0.91 -1.84 -2.33", "Pt 3.31 -0.45 -2.33", "Pt -1.50 -0.45 -2.33", "Pt 3.31 2.32 -2.33", "Pt -1.50 2.32 -2.33", "Pt 0.91 3.71 -2.33", "Pt 3.31 -3.23 -2.33", "Pt -1.49 -3.23 -2.33", "Pt 0.91 -4.62 -2.33", "Pt 5.72 0.94 -2.33", "Pt 5.72 -1.84 -2.33", "Pt -3.90 0.93 -2.33", "Pt -3.90 -1.84 -2.33", "Pt 0.11 -0.45 -4.62", "Pt 2.51 0.94 -4.62", "Pt 2.51 -1.84 -4.62", "Pt 0.11 2.33 -4.62", "Pt 0.11 -3.23 -4.62", "Pt -2.30 0.94 -4.62"]}, "run_times": ["r²SCAN relaxation in VASP (140 atoms): 4,048 s on 32 vCPUs (AMD EPYC).", "single points of a free atom or molecule in VASP, in several spin states (r²SCAN) (1 atoms): 139 s on 16 vCPUs (AMD EPYC).", "a leg of a r²SCAN trajectory in VASP (141 atoms): 10,799 s on 32 vCPUs (AMD EPYC).", "single points in VASP (r²SCAN, r²SCAN+rVV10, PBEsol, RPBE), 2 runs (140 to 141 atoms): 1,139 to 1,323 s each on 32 vCPUs (Intel Xeon).", "single points of a free atom or molecule in VASP, in several spin states (r²SCAN, r²SCAN+rVV10, PBEsol, RPBE) (1 atoms): 111 s on 16 vCPUs (AMD EPYC).", "r²SCAN single point in VASP, with Bader's charges by critic2 (140 atoms): 1,088 s on 32 vCPUs (Intel Xeon)."]}